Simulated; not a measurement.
{"formula": "Ba2Pd4InSb3", "space_group": "P-4m2", "property": "plasma frequency and Fermi velocity", "method": {"name": "r²SCAN", "program": "The DFT code and BoltzTraP2 26.3.1", "known_error": "In our tests on 28 metals, its plasma frequencies missed the measured ones by 13% in the median and were mostly too high, most of all in the magnets Fe and FeSn, at 1.7 and 2.6 times the measured."}, "notes": ["BoltzTraP2 interpolated the bands from 550 irreducible k-points. The sums over the Fermi surface are at 300 K, without spin–orbit coupling. The plasma frequency is Drude's, unscreened. All electrons are taken to have one mean free path λ, which isn't calculated. Correlations that make electrons heavier are left out."], "values": {"plasma_frequency_eV": 4.07, "rms_fermi_velocity_1e5_m_per_s": 5.3, "resistivity_times_mean_free_path_1e-16_ohm_m2": 16.6, "lowest_plasma_frequency_eV": 2.6, "highest_plasma_frequency_eV": 4.63, "resistivity_times_mean_free_path_along_best_axis_1e-16_ohm_m2": 13.0, "resistivity_times_mean_free_path_along_worst_axis_1e-16_ohm_m2": 38.0}, "structure": {"cell": {"a": 4.739, "c": 10.871}, "sites": [["Ba", "2g", 0, 0.5, 0.2432], ["Pd", "1a", 0, 0, 0], ["Pd", "1b", 0.5, 0.5, 0], ["Pd", "2g", 0, 0.5, 0.6274], ["In", "1c", 0.5, 0.5, 0.5], ["Sb", "1d", 0, 0, 0.5], ["Sb", "2g", 0, 0.5, 0.8775]], "relaxed_in": "r²SCAN", "starting_structure": "a calculated one from the Alexandria database"}, "ground_state": {"method": "r²SCAN", "program": "dft", "energy_above_hull_meV_per_atom": 11, "magnetic_order": "none"}, "notes_on_the_results": {"notes": ["The plasma frequency is 4.63 eV in the ab plane and 2.60 along c, with a root mean square of 4.07. On their own k-mesh, these sums have 0.55 states per eV and atom at the Fermi level.", "The resistivity times λ is 13.0 × 10⁻¹⁶ Ω m² in the ab plane and 38.0 along c, with a harmonic mean of 16.6."]}, "run_times": {"this_property": ["r²SCAN single point with band energies (10 atoms, 196 k-points, bands at 40 k-points): 32 s on 4 vCPUs (AMD EPYC).", "r²SCAN single point with band energies, 6 runs (10 atoms, 196 k-points): from 15 s (bands at 93 k-points) to 36 s (bands at 320 k-points) on 16 vCPUs (AMD EPYC), summing to 2.9 min.", "BoltzTraP2, band interpolation and Boltzmann transport, 4 runs (10 atoms, 6 bands): from 4 s (40 irreducible k-points) to 5 s (550 irreducible k-points) on 4 vCPUs (AMD EPYC), summing to 17 s.", "Together these used 50 vCPU-minutes."]}}